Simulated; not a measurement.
{"formula": "K8CmO6", "space_group": "R-3", "property": "magnetic ground state among collinear orders", "method": {"name": "r²SCAN", "program": "dft", "known_error": "On compounds of Ce, Yb and the actinides in our tests, it told rightly whether a magnet has a net moment or is an antiferromagnet in 29 of 41, and gave moments to 30 of 43 that have no magnetic order."}, "notes": ["The moments are spins alone, and a site's is that within a sphere whose radius is about 0.4 of its atom's shortest bond.", "The values with spin–orbit coupling rest on a further run, with no atom moved and the spins started along c. All the others leave it out.", "Nearly all the compounds of Cm from which the hull is built are copies of like elements' compounds, so a missing competing phase is likelier than usual.", "A partly filled 5f shell has several states in r²SCAN, and a calculation can end in one that is up to 0.1 eV per atom above the lowest, with another gap and another ranking of the magnetic orders.", "The moments on curium are the spins alone, without the orbital moment, which opposes the spin and is usually as large or larger. The real moments on curium, and their order, may be quite different, or they may vanish.", "r²SCAN puts the filled 5f levels of curium too high and the empty ones too low, so the real gap may be much wider than r²SCAN's, as it was by 1.5 to 2 eV in our tests of three dioxides.", "The ground state's two gaps alone don't show whether spin–orbit coupling has inverted the bands."], "caution": "Some of these results are doubtful; see the notes after them.", "structure": {"cell": {"a": 7.157, "c": 18.956}, "sites": [["K", "6c", 0, 0, 0.3406], ["K", "18f", 0.0252, 0.3863, 0.8862], ["Cm", "3a", 0, 0, 0], ["O", "18f", 0.0164, 0.2832, 0.0679]], "relaxed_in": "r²SCAN", "starting_structure": "a guess, made by putting other elements into another crystal's structure, with its cell estimated from like compounds, by learned potentials and a fit to DFT's volumes"}, "values": {"magnetic_order": "ferromagnetic", "kind_of_order_is_decided_in_this_method": false, "net_moment_μB_per_formula_unit": 6.0, "magnetisation_T": 0.25, "site_moments_μB": {"Cm": 5.95, "O": -0.07}, "with_spin_orbit": {"sizes_of_spin_moments_μB": {"Cm": 5.68}, "net_spin_moment_μB_per_formula_unit": 5.83}, "without_it_on_the_same_k_points": {"sizes_of_spin_moments_μB": {"Cm": 5.95}, "net_spin_moment_μB_per_formula_unit": 6.0}, "list_of_orders": [{"order": "parallel spins", "energy_meV_per_magnetic_atom": 0}, {"order": "spins opposed in 2/3 of the Cm–Cm pairs at 7.16 Å and 1/3 at 7.55 Å", "energy_meV_per_magnetic_atom": 0.6}, {"order": "spins opposed in 2/3 of the Cm–Cm pairs at 7.16 Å and 2/3 at 7.55 Å", "energy_meV_per_magnetic_atom": 0.8}, {"order": "spins opposed in none of the Cm–Cm pairs at 7.16 Å and all at 7.55 Å", "energy_meV_per_magnetic_atom": 1.0}]}, "ground_state": {"method": "r²SCAN", "program": "dft", "energy_above_hull_meV_per_atom": 71}, "notes_on_the_results": {"notes": ["By their coarse meshes of k-points, the list's energies can be several meV off.", "The magnetic order is undecided, since the lowest states are too close to rank with confidence. One of them has opposed spins and no net moment, and the values are for another. The spins lie 7.2 Å or more apart and hardly couple, so they would be paramagnetic at all but the lowest temperatures.", "This is the lowest state found from six collinear starts. The list's distances and energies, per Cm, are from rougher runs with fewer k-points, on the structure relaxed from parallel spins. With the full k-points, and relaxed only where that promised a gain, the best other state lies 0.6 meV per Cm higher."]}}